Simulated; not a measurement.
{"material": "amorphous SiO₂/largely crystalline HfO₂ with an oxide layer of 75% Tb and 25% P", "family": "dipole layers between amorphous silica and largely crystalline hafnia", "design": {"dopant": "Tb", "codopant": "P", "share": 25}, "added_cations_1e14_per_cm2": {"P": 1.81, "Tb": 5.44}, "method": "Learned potentials made this structure. NEP89 quenched the two films, and PET-MAD relaxed them, and then, with every mass set to 25 u, melted the middle of the stack at 5000 K, held it at 3200 K for 4.5 ps, cooled it to 1400 K in 9 ps and then to 100 K, and relaxed it. r²SCAN in our DFT code at 500 eV (PAW, Γ point, dipole correction) then relaxed it for up to 12 steps, towards 0.12 eV/Å. Atoms tagged 0 stayed where the potentials put them, and those tagged 2 moved as one body. The undoped stacks' and crystalline oxides' values were calculated beforehand in our DFT code, with the same PAW files. A threshold shift is the vacuum step of a blank, which is the same stack with a layer of HfO₂, less this stack's. The learned potential is poor for open 4f shells, so it melted Y in place of Tb, and only the DFT relaxation tells the two apart. There Tb is trivalent, with its 4f electrons held in the core, so their levels are left out of the gap. In trials with P alone, no chain of bonds joined the silica to the hafnia in 3 of 16 cells. The shift of such a cell is that of two separate faces with the oxide between them, and not of a bonded gate stack.", "check_against_measurements": "This method missed its check: for six elements, differences between mean shifts were 0.32 V off, where 0.25 was allowed and predicting no change gives 0.44. That supports a large change's direction, and not its size. The other quantities are unchecked. No measured shift was compared for P. No measured shift was compared for Tb.", "limits": "There is no silicon channel, gate metal or fixed charge, and the layer was put at the interface by hand. The potentials have no explicit long-range electrostatics. PET-MAD's energies favour large dipoles more than r²SCAN's do, so it probably exaggerates differences between layers. The slab's free faces can set its gap. The melt's height is fixed by an assumed volume for each oxide, which the added thickness mostly repeats.", "note": "This is one small glass. Its step scatters from glass to glass by 0.6 to 1.2 V, depending on the layer, so only the mean of many is a prediction. A state's shares are as our DFT code divides it among the atoms, and another division would give other shares.", "caution": "Some of these results are doubtful; see the notes after them.", "zero_of_the_shifts": "The blank only adds HfO₂ to HfO₂, which should shift nothing, yet its vacuum step lies 0.26 ± 0.05 V from that of the stack with no layer, for an unknown cause. So the zero of these shifts is unsure by about that much, and those from the blank were mostly more negative than the measured ones.", "threshold_shift_of_all_cells_V": {"mean": -0.314, "standard_error": 0.079, "cells": 126, "mean_from_the_stack_with_no_layer": -0.048}, "r2SCAN": {"vacuum_step_hafnia_less_silica_eV": -1.815, "slab_gap_eV": 4.485, "highest_filled_state_shares": {"O": 0.95, "Si": 0.02, "Hf": 0.01, "Tb": 0.02, "P": 0.0}, "lowest_empty_state_shares": {"O": 0.4, "Si": 0.0, "Hf": 0.59, "Tb": 0.0, "P": 0.0}, "threshold_shift_V": 0.135, "largest_force_left_eV_per_angstrom": 0.083, "dopants": {"P": {"effective_coordination_number": 3.97, "oxygen_bond_angstrom": 1.533, "share_of_its_oxygens_on_Si": 0.0, "share_of_its_oxygens_on_Hf": 0.5}, "Tb": {"effective_coordination_number": 5.87, "oxygen_bond_angstrom": 2.278, "share_of_its_oxygens_on_Si": 0.25, "share_of_its_oxygens_on_Hf": 0.64}}, "Si_O_Si_bridges": 43, "oxygens_on_one_Si": 10, "O_O_bonds": 0}, "structure_from_the_learned_potentials": {"cell_angstrom": [10.5, 10.5, 30.0], "elements": "O O Si O O Si O Si Si O O O Si O O O O O O O O O O Si O O O O O Si Si O Si Si O O O O Si O O O O Si Si O Si Si Si O O Si Si O Si O O O Si O O O Si O Si O O Si O O O Si O O Hf O O O Hf O Hf O O O O O O Hf O O Hf O O O O O Hf O Hf O Hf O Hf O Hf Hf O Hf Hf Hf O Hf O O Hf O O Hf O Hf O Hf O O O O O O O O Hf Hf O Hf O O O O Hf O Hf O O O Tb O O O P O O O O Tb O Tb P Tb O O O O Tb O Tb O", "tags": "1011100100000111101111000110011001011110001000101000001011010010000110101212212112111221121111211222112222122221212121221122122111121112222112121111111111111111111111", "positions_angstrom": [[7.394, 0.335, 13.664], [4.267, 9.809, 9.011], [2.199, 2.763, 10.778], [10.202, 2.692, 13.867], [0.759, 2.474, 11.424], [1.011, 0.326, 6.964], [6.202, 9.382, 7.091], [7.913, 0.265, 12.129], [4.406, 6.244, 7.433], [1.91, 1.123, 5.863], [3.037, 5.492, 7.824], [6.726, 3.792, 5.403], [10.164, 8.204, 6.851], [1.216, 6.817, 10.226], [9.454, 0.784, 12.135], [3.104, 3.478, 11.902], [8.722, 3.271, 11.726], [7.624, 4.59, 7.821], [1.418, 7.905, 12.601], [6.659, 2.034, 16.272], [3.7, 7.209, 11.464], [2.811, 1.326, 10.236], [8.337, 10.475, 8.082], [10.288, 6.881, 9.393], [7.386, 8.302, 9.13], [1.966, 3.835, 9.572], [7.859, 9.267, 11.536], [5.408, 3.419, 7.685], [9.9, 5.67, 8.387], [0.747, 8.072, 14.04], [5.84, 7.888, 15.181], [10.489, 1.35, 7.67], [3.357, 1.663, 6.389], [2.174, 7.751, 11.194], [8.288, 2.269, 6.75], [5.01, 5.185, 12.532], [2.27, 9.253, 10.59], [6.428, 7.103, 11.348], [7.682, 7.903, 10.667], [9.252, 4.658, 5.899], [2.946, 2.609, 7.67], [0.332, 9.541, 6.238], [5.22, 7.563, 13.689], [2.288, 4.052, 7.999], [7.985, 3.82, 6.431], [8.599, 2.178, 9.385], [7.693, 2.667, 10.626], [4.647, 9.438, 7.47], [2.805, 10.347, 9.541], [0.233, 6.815, 6.216], [1.908, 10.267, 8.188], [6.268, 4.406, 8.674], [8.918, 1.454, 7.988], [4.84, 5.424, 6.067], [3.971, 4.072, 13.164], [10.433, 8.205, 8.466], [3.084, 4.887, 14.284], [6.577, 3.744, 10.114], [7.622, 9.087, 7.745], [9.083, 7.053, 10.517], [4.16, 0.255, 6.617], [5.475, 5.844, 8.641], [9.946, 2.34, 12.328], [4.175, 7.852, 7.223], [10.364, 5.351, 6.855], [8.543, 8.26, 6.692], [1.026, 4.237, 6.998], [5.086, 6.776, 12.251], [4.92, 7.372, 16.394], [4.233, 2.712, 5.473], [7.002, 1.327, 11.261], [5.255, 3.833, 6.088], [1.441, 9.271, 14.909], [6.686, 0.699, 24.536], [6.854, 2.442, 20.435], [6.689, 4.199, 24.546], [1.434, 0.697, 24.537], [5.43, 9.249, 18.903], [2.73, 9.44, 24.168], [1.535, 0.876, 16.748], [6.733, 6.001, 20.506], [9.456, 2.447, 22.777], [5.616, 0.613, 20.79], [9.964, 8.36, 16.761], [5.342, 2.435, 19.008], [9.127, 7.699, 24.589], [6.734, 5.946, 22.585], [4.36, 4.233, 19.068], [5.589, 4.173, 20.927], [6.73, 9.449, 22.579], [1.595, 5.964, 20.525], [7.986, 4.213, 19.986], [0.912, 6.653, 14.86], [5.612, 7.696, 21.03], [6.735, 2.456, 22.583], [8.67, 5.989, 17.899], [2.217, 5.446, 15.98], [1.482, 5.943, 22.585], [2.732, 2.443, 24.17], [6.686, 7.7, 24.538], [6.849, 9.302, 20.43], [8.027, 7.496, 20.454], [7.982, 9.446, 24.163], [4.202, 9.442, 22.777], [0.068, 0.697, 23.063], [7.983, 2.445, 24.167], [2.965, 0.514, 20.449], [7.983, 5.946, 24.17], [2.731, 5.941, 24.172], [0.068, 7.696, 23.064], [3.876, 7.693, 24.595], [4.386, 0.505, 19.063], [3.88, 4.191, 24.597], [0.384, 4.703, 16.485], [5.316, 7.693, 23.067], [0.416, 7.754, 20.924], [4.205, 5.944, 22.784], [9.479, 0.637, 19.378], [1.434, 7.693, 24.54], [0.071, 4.196, 23.067], [0.481, 5.924, 18.922], [1.79, 9.343, 20.383], [9.127, 0.694, 24.588], [9.454, 9.447, 22.771], [5.376, 6.023, 19.007], [3.875, 0.688, 24.59], [1.485, 2.453, 22.584], [10.431, 2.44, 18.776], [0.472, 9.614, 18.841], [0.345, 0.59, 20.906], [4.063, 7.577, 18.171], [5.322, 4.196, 23.071], [2.403, 3.032, 16.06], [9.632, 4.415, 18.774], [0.244, 4.267, 20.858], [4.207, 2.446, 22.783], [1.481, 9.444, 22.581], [9.13, 4.194, 24.591], [5.316, 0.694, 23.065], [3.012, 9.516, 18.284], [1.383, 9.167, 16.896], [1.438, 4.196, 24.545], [2.31, 7.403, 17.009], [9.455, 5.946, 22.781], [8.33, 9.48, 15.24], [2.878, 4.357, 20.328], [4.731, 2.803, 13.804], [7.399, 7.382, 15.322], [7.948, 2.061, 17.022], [4.064, 1.089, 16.629], [8.264, 9.572, 18.953], [8.678, 3.416, 16.892], [2.838, 7.526, 19.977], [5.498, 1.094, 14.728], [2.895, 2.264, 18.411], [0.13, 2.603, 15.881], [2.758, 1.827, 16.918], [9.356, 6.404, 15.842], [3.417, 5.211, 17.617], [8.149, 0.875, 20.823], [6.024, 9.502, 15.37], [9.638, 8.265, 14.035], [1.581, 2.453, 20.368], [8.955, 0.973, 16.504], [9.562, 7.748, 18.958], [7.794, 1.787, 18.533]]}, "structure_after_r2SCAN": {"cell_angstrom": [10.5, 10.5, 30.0], "elements": "O O Si O O Si O Si Si O O O Si O O O O O O O O O O Si O O O O O Si Si O Si Si O O O O Si O O O O Si Si O Si Si Si O O Si Si O Si O O O Si O O O Si O Si O O Si O O O Si O O Hf O O O Hf O Hf O O O O O O Hf O O Hf O O O O O Hf O Hf O Hf O Hf O Hf Hf O Hf Hf Hf O Hf O O Hf O O Hf O Hf O Hf O O O O O O O O Hf Hf O Hf O O O O Hf O Hf O O O Tb O O O P O O O O Tb O Tb P Tb O O O O Tb O Tb O", "tags": "1011100100000111101111000110011001011110001000101000001011010010000110101212212112111221121111211222112222122221212121221122122111121112222112121111111111111111111111", "positions_angstrom": [[7.408, 0.209, 13.581], [4.267, 9.809, 9.011], [2.152, 2.702, 10.727], [10.175, 2.567, 13.77], [0.681, 2.444, 11.307], [1.011, 0.326, 6.964], [6.202, 9.382, 7.091], [7.892, 0.187, 12.041], [4.406, 6.244, 7.433], [1.91, 1.123, 5.863], [3.037, 5.492, 7.824], [6.726, 3.792, 5.403], [10.164, 8.204, 6.851], [1.252, 6.735, 10.101], [9.426, 0.704, 12.0], [3.06, 3.354, 11.866], [8.64, 3.201, 11.735], [7.624, 4.59, 7.821], [1.5, 7.61, 12.495], [6.527, 1.707, 16.079], [3.75, 7.053, 11.239], [2.772, 1.256, 10.244], [8.337, 10.475, 8.082], [10.288, 6.881, 9.393], [7.386, 8.302, 9.13], [1.96, 3.813, 9.56], [7.808, 9.168, 11.529], [5.408, 3.419, 7.685], [9.9, 5.67, 8.387], [0.641, 7.676, 13.834], [5.765, 7.604, 15.002], [10.489, 1.35, 7.67], [3.357, 1.663, 6.389], [2.228, 7.616, 11.073], [8.288, 2.269, 6.75], [5.022, 5.014, 12.387], [2.292, 9.161, 10.573], [6.462, 6.947, 11.262], [7.68, 7.824, 10.635], [9.252, 4.658, 5.899], [2.946, 2.609, 7.67], [0.332, 9.541, 6.238], [5.116, 7.39, 13.513], [2.288, 4.052, 7.999], [7.985, 3.82, 6.431], [8.599, 2.178, 9.385], [7.64, 2.617, 10.601], [4.647, 9.438, 7.47], [2.793, 10.294, 9.54], [0.233, 6.815, 6.216], [1.908, 10.267, 8.188], [6.268, 4.406, 8.674], [8.918, 1.454, 7.988], [4.84, 5.424, 6.067], [4.016, 3.901, 13.065], [10.433, 8.205, 8.466], [3.156, 4.678, 14.213], [6.546, 3.711, 10.102], [7.622, 9.087, 7.745], [9.106, 7.027, 10.52], [4.16, 0.255, 6.617], [5.475, 5.844, 8.641], [9.9, 2.26, 12.234], [4.175, 7.852, 7.223], [10.364, 5.351, 6.855], [8.543, 8.26, 6.692], [1.026, 4.237, 6.998], [5.082, 6.598, 12.084], [4.829, 7.069, 16.188], [4.233, 2.712, 5.473], [6.963, 1.241, 11.184], [5.255, 3.833, 6.088], [1.227, 8.92, 14.72], [6.576, 0.248, 24.262], [6.749, 2.004, 20.172], [6.579, 3.747, 24.272], [1.324, 0.245, 24.262], [5.319, 8.813, 18.648], [2.62, 8.988, 23.893], [1.457, 0.449, 16.505], [6.657, 5.549, 20.232], [9.346, 1.995, 22.503], [5.513, 0.17, 20.522], [9.842, 7.926, 16.5], [5.23, 1.998, 18.754], [9.017, 7.247, 24.314], [6.624, 5.494, 22.31], [4.272, 3.81, 18.812], [5.479, 3.74, 20.66], [6.62, 8.997, 22.305], [1.505, 5.534, 20.257], [7.881, 3.77, 19.727], [0.8, 6.251, 14.644], [5.496, 7.241, 20.752], [6.625, 2.004, 22.308], [8.542, 5.554, 17.66], [2.097, 5.095, 15.813], [1.372, 5.491, 22.31], [2.622, 1.991, 23.896], [6.576, 7.248, 24.263], [6.729, 8.848, 20.166], [7.919, 7.065, 20.216], [7.872, 8.994, 23.888], [4.092, 8.99, 22.503], [-0.042, 0.245, 22.788], [7.873, 1.993, 23.892], [2.861, 0.082, 20.21], [7.873, 5.494, 23.895], [2.621, 5.489, 23.898], [-0.042, 7.244, 22.789], [3.766, 7.241, 24.32], [4.273, 0.072, 18.814], [3.77, 3.74, 24.322], [0.28, 4.296, 16.346], [5.207, 7.242, 22.792], [0.311, 7.314, 20.659], [4.095, 5.492, 22.509], [9.354, 0.201, 19.117], [1.324, 7.241, 24.265], [-0.039, 3.745, 22.793], [0.395, 5.506, 18.661], [1.675, 8.921, 20.129], [9.017, 0.242, 24.314], [9.344, 8.995, 22.497], [5.306, 5.584, 18.737], [3.765, 0.236, 24.316], [1.375, 2.001, 22.309], [10.326, 1.997, 18.492], [0.352, 9.187, 18.582], [0.235, 0.137, 20.637], [3.981, 7.158, 17.963], [5.212, 3.744, 22.796], [2.342, 2.608, 15.806], [9.547, 4.002, 18.516], [0.135, 3.837, 20.579], [4.097, 1.994, 22.509], [1.371, 8.992, 22.306], [9.02, 3.742, 24.316], [5.206, 0.242, 22.79], [2.896, 9.101, 18.064], [1.267, 8.754, 16.684], [1.328, 3.744, 24.271], [2.214, 7.009, 16.779], [9.345, 5.494, 22.506], [8.302, 9.1, 14.996], [2.783, 3.93, 20.062], [4.805, 2.627, 13.641], [7.293, 7.024, 15.098], [7.826, 1.674, 16.8], [3.972, 0.645, 16.354], [8.139, 9.144, 18.702], [8.56, 3.022, 16.69], [2.731, 7.104, 19.741], [5.43, 0.799, 14.479], [2.809, 1.827, 18.146], [0.045, 2.195, 15.769], [2.681, 1.396, 16.654], [9.207, 5.942, 15.548], [3.301, 4.845, 17.428], [8.057, 0.457, 20.577], [6.026, 9.199, 15.196], [9.533, 7.812, 13.733], [1.481, 2.015, 20.086], [8.825, 0.581, 16.285], [9.45, 7.308, 18.696], [7.672, 1.359, 18.3]]}, "notes_on_the_results": {"known_limit": "Where our DFT code holds a lanthanide's 4f shell in the core, it uses pslibrary's PAW files with an added f projector. That projector was set by agreement with VASP, so a repeat in VASP isn't wholly independent. "}, "run_times": ["melt and quench of 2 cells with the learned potential PET-MAD, 64 runs (166 atoms): 2,420 to 5,360 s each on 4 vCPUs (AMD EPYC, Intel Xeon).", "r²SCAN relaxation in our DFT code, 128 runs (166 atoms): 146 to 1,028 s each on 16 vCPUs (AMD EPYC, Intel Xeon).", "HSE06 single point in our DFT code, 4 runs (166 atoms): 544 to 955 s each on 16 vCPUs (AMD EPYC, Intel Xeon)."]}